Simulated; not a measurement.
{"formula": "Ta2Ru3Si2", "space_group": "R3m", "property": "spin–orbit splittings at the band edges", "method": {"name": "r²SCAN with spin–orbit coupling", "program": "dft", "known_error": "In our tests on 11 semiconductors with no atom heavier than tellurium, r²SCAN's split-off energies were typically 5% under the measured ones (in Carrier and Wei, arXiv:cond-mat/0403409), while its gaps are usually too narrow, and its spin splittings have had only one test against measurement (Sakano et al., arXiv:1205.3005)."}, "notes": ["The bands, and so the gap, were made self-consistent with spin–orbit coupling, with no atom moved.", "Coordinates of k are in the reciprocal axes of the conventional cell.", "The remaining notes are on the crystal's structure and ground state.", "In an intermetallic compound, boride, carbide or silicide of a transition metal, the gap in r²SCAN can be too wide as well as too narrow."], "caution": "Some of these results are doubtful; see the notes after them.", "values": {"r²SCAN_gap_without_the_coupling_eV": 0.44, "r²SCAN_gap_with_the_coupling_eV": 0.43, "valence_top_at": "near k = (0, 0, 0.25)", "conduction_bottom_at": "zone-boundary point k = (0, 0.5, 1)", "valence_spin_splitting_meV": 22, "valence_spin_splitting_coefficient_α_eV_Å": 0.17, "conduction_spin_splitting_meV": 0, "conduction_spin_splitting_coefficient_α_eV_Å": 0.14}, "structure": {"cell": {"a": 4.236, "c": 20.674}, "sites": [["Ta", "3a", 0, 0, 0], ["Ta", "3a", 0, 0, 0.4897], ["Ru", "3a", 0, 0, 0.1219], ["Ru", "3a", 0, 0, 0.619], ["Ru", "3a", 0, 0, 0.8715], ["Si", "3a", 0, 0, 0.2512], ["Si", "3a", 0, 0, 0.7413]], "relaxed_in": "r²SCAN", "starting_structure": "a calculated one from the Open Quantum Materials Database"}, "ground_state": {"method": "r²SCAN", "program": "dft", "energy_above_hull_meV_per_atom": 28, "magnetic_order": "none"}, "notes_on_the_results": {"notes": ["r²SCAN's gap with the coupling, 0.43 eV, is well under HSE06's with spin–orbit coupling, 0.86, which can make the spin splittings many times too large.", "Without the coupling, the valence edge at Γ has three levels within 118 meV. With it, the second pair of levels there lies 9.7 meV lower than the first, and the third 124 meV lower. The closest fit to one threefold level has a split-off energy of 15 meV. That doesn't count as a value, since unrelated levels can fit so small an energy by chance.", "Without the coupling, the conduction edge isn't a threefold level that lies clear of the other bands, so it gets no split-off energy.", "Spins at the valence edge: the band's two branches lie 22 meV apart. The edge lies 0.076 Å⁻¹ from Γ, where time reversal makes them meet, and 6.0 meV higher than the band there. Near Γ they part by 2αk, with a linear coefficient α of 0.17 eV Å along [0 0 1] and next to nothing across it. The two branches carry next to no spin.", "Spins at the conduction edge: the band's two branches lie within 1 meV of each other. Near the zone-boundary point k = (0, 0.5, 1) they part by 2αk, with a linear coefficient α of 0.14 eV Å along [1 0 0], 0.10 roughly along [1 3 −1], and next to nothing at right angles to both. The spins circle round the point at right angles to k, in Rashba's pattern. Their component along any one axis makes up at most 69% of their squared length, with each direction of k weighted by its splitting squared. The points that are equivalent to it, or nearly, have other axes, and over them all the share is 47%. Rashba's pattern makes up 95% of the spins' squared length, with the same weights."]}, "run_times": {"this_property": ["r²SCAN+SOC single point with band energies (7 atoms, 196 k-points, with a search for the band edges over many further k-points): 14 s on 16 vCPUs (AMD EPYC)."]}}